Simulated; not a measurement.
{"material": "amorphous SiO₂/largely crystalline HfO₂ with an oxide layer of 75% Sr and 25% Lu", "family": "dipole layers between amorphous silica and largely crystalline hafnia", "design": {"dopant": "Sr", "codopant": "Lu", "share": 25}, "added_cations_1e14_per_cm2": {"Lu": 1.81, "Sr": 5.44}, "method": "Learned potentials made this structure. NEP89 quenched the two films, and PET-MAD relaxed them, and then, with every mass set to 25 u, melted the middle of the stack at 5000 K, held it at 3200 K for 4.5 ps, cooled it to 1400 K in 9 ps and then to 100 K, and relaxed it. r²SCAN at 500 eV (PAW, Γ point, dipole correction) then relaxed it for up to 12 steps, towards 0.12 eV/Å. Atoms tagged 0 stayed where the potentials put them, and those tagged 2 moved as one body. The undoped stacks' and crystalline oxides' values were calculated beforehand in the DFT code, with the same PAW files. A threshold shift is the vacuum step of a blank, which is the same stack with a layer of HfO₂, less this stack's.", "check_against_measurements": "This method missed its check: for six elements, differences between mean shifts were 0.32 V off, where 0.25 was allowed and predicting no change gives 0.44. That supports a large change's direction, and not its size. The other quantities are unchecked. No measured shift was compared for Lu. Measured with Sr alone, in other stacks: the most negative of five caps of unknown dose (Kirsch et al., Applied Physics Letters, 2008), whose shifts were 0.25 to 0.6 V in size (Sivasubramani et al., VLSI Symposium 2007).", "limits": "There is no silicon channel, gate metal or fixed charge, and the layer was put at the interface by hand. The potentials have no explicit long-range electrostatics. PET-MAD's energies favour large dipoles more than r²SCAN's do, so it probably exaggerates differences between layers. The slab's free faces can set its gap. The melt's height is fixed by an assumed volume for each oxide, which the added thickness mostly repeats.", "note": "This is one small glass. Its step scatters from glass to glass by 0.6 to 1.2 V, depending on the layer, so only the mean of many is a prediction. A state's shares are as the DFT code divides it among the atoms, and another division would give other shares.", "zero_of_the_shifts": "The blank only adds HfO₂ to HfO₂, which should shift nothing, yet its vacuum step lies 0.26 ± 0.05 V from that of the stack with no layer, for an unknown cause. So the zero of these shifts is unsure by about that much, and those from the blank were mostly more negative than the measured ones.", "threshold_shift_of_all_cells_V": {"mean": -1.041, "standard_error": 0.085, "cells": 128, "mean_from_the_stack_with_no_layer": -0.776}, "r2SCAN": {"vacuum_step_hafnia_less_silica_eV": -0.486, "slab_gap_eV": 3.734, "highest_filled_state_shares": {"O": 0.94, "Si": 0.0, "Hf": 0.05, "Sr": 0.01, "Lu": 0.0}, "lowest_empty_state_shares": {"O": 0.4, "Si": 0.0, "Hf": 0.6, "Sr": 0.0, "Lu": 0.0}, "threshold_shift_V": -1.039, "largest_force_left_eV_per_angstrom": 0.099, "dopants": {"Lu": {"effective_coordination_number": 4.92, "oxygen_bond_angstrom": 2.204, "share_of_its_oxygens_on_Si": 0.4, "share_of_its_oxygens_on_Hf": 0.6}, "Sr": {"effective_coordination_number": 5.1, "oxygen_bond_angstrom": 2.503, "share_of_its_oxygens_on_Si": 0.55, "share_of_its_oxygens_on_Hf": 0.52}}, "Si_O_Si_bridges": 42, "oxygens_on_one_Si": 12, "O_O_bonds": 0}, "structure_from_the_learned_potentials": {"cell_angstrom": [10.5, 10.5, 29.0], "elements": "O Si Si O O O Si O O O O Si O Si Si O Si Si O O O Si Si O O O O O O O O O Si O O O Si Si O O O Si O O O O Si O Si O Si O O O O Si O O Si Si O O Si Si O O Si O Si O O O Hf O O Hf O O Hf O O O Hf Hf Hf O O Hf O O Hf O O Hf O O O Hf O O O O O O Hf Hf O O O O O O O O O O O Hf Hf O O O O O O Hf Hf O O Hf O O Hf Hf Hf O O O O Hf O Hf Hf Hf O O O Sr Lu O O Sr O O Lu Sr Sr O Sr O Sr", "tags": "11011110011110101111101110110111100101000000001100000110011111001001000012212211222112212211122211111112211121121222122111212212221122222111122111111111111111111", "positions_angstrom": [[1.501, 2.545, 9.618], [1.646, 8.131, 9.446], [0.545, 3.571, 8.818], [0.737, 1.901, 12.159], [10.47, 4.565, 9.9], [0.549, 3.028, 16.414], [7.273, 4.415, 11.62], [4.433, 6.752, 5.232], [5.133, 9.379, 5.728], [8.873, 8.201, 12.144], [4.859, 5.55, 9.484], [9.942, 5.768, 10.813], [1.746, 4.544, 14.274], [8.955, 9.348, 6.868], [7.42, 1.43, 11.343], [5.259, 4.156, 5.288], [10.346, 8.751, 11.663], [7.737, 9.13, 12.999], [2.212, 9.396, 10.235], [7.394, 2.841, 12.149], [6.29, 5.324, 12.487], [8.358, 6.497, 8.122], [3.407, 10.112, 11.097], [7.578, 0.167, 12.382], [2.579, 3.774, 11.869], [4.256, 7.725, 7.669], [8.913, 6.512, 9.649], [0.537, 5.569, 12.119], [6.817, 6.023, 8.045], [7.347, 9.761, 9.509], [0.748, 9.122, 12.871], [8.713, 5.164, 11.773], [5.88, 0.001, 9.445], [9.848, 2.943, 7.844], [9.446, 10.3, 8.082], [3.745, 9.421, 12.462], [4.066, 5.213, 5.666], [1.9, 2.354, 11.218], [5.896, 3.523, 7.698], [5.955, 1.586, 5.772], [10.474, 4.151, 5.555], [6.244, 3.152, 6.152], [1.408, 8.662, 7.905], [2.59, 8.597, 5.664], [10.284, 9.016, 5.943], [8.441, 7.936, 7.442], [7.715, 3.386, 15.315], [9.962, 9.851, 10.546], [6.064, 0.06, 6.386], [7.864, 3.404, 5.965], [1.165, 8.214, 6.372], [2.559, 4.74, 5.218], [1.379, 4.453, 7.721], [8.588, 1.429, 10.205], [3.155, 1.237, 11.209], [1.242, 4.994, 6.169], [0.971, 6.608, 6.201], [2.628, 6.805, 9.391], [2.014, 5.132, 12.738], [8.863, 10.453, 9.571], [6.043, 1.29, 10.455], [6.94, 4.196, 10.033], [9.262, 3.897, 6.63], [3.867, 6.323, 8.458], [4.694, 9.654, 10.119], [5.434, 0.229, 7.886], [4.122, 8.143, 6.071], [0.469, 7.555, 10.531], [6.134, 4.733, 8.759], [9.126, 5.378, 7.272], [7.634, 10.082, 6.229], [3.843, 5.244, 7.265], [3.762, 1.135, 16.996], [5.542, 7.684, 21.965], [5.541, 10.407, 21.772], [0.509, 2.272, 18.257], [9.041, 7.683, 21.964], [7.293, 5.197, 23.727], [0.258, 7.604, 17.779], [2.997, 6.371, 12.805], [9.044, 10.407, 21.772], [0.291, 2.757, 23.777], [9.042, 3.904, 23.354], [9.038, 5.197, 19.676], [7.087, 2.457, 18.39], [3.791, 5.198, 23.727], [9.04, 2.433, 21.964], [2.174, 4.346, 16.324], [3.791, 8.006, 23.779], [7.291, 2.756, 23.782], [8.848, 10.404, 19.524], [9.271, 9.067, 18.005], [7.433, 3.888, 19.776], [9.043, 9.154, 23.355], [0.292, 8.006, 23.778], [0.292, 10.448, 23.729], [0.286, 0.779, 19.993], [1.819, 4.99, 19.621], [3.734, 5.733, 16.184], [3.707, 5.8, 19.982], [5.668, 6.389, 18.132], [7.037, 9.201, 19.221], [8.983, 1.406, 18.121], [0.29, 5.198, 23.727], [2.042, 3.904, 23.353], [5.501, 4.946, 16.466], [1.443, 8.556, 19.004], [8.444, 1.994, 15.005], [7.291, 10.446, 23.729], [7.681, 3.721, 16.936], [0.26, 6.302, 20.145], [9.043, 5.157, 21.769], [3.911, 8.945, 20.234], [2.042, 10.406, 21.772], [5.542, 5.158, 21.771], [5.542, 2.433, 21.966], [7.251, 1.119, 20.096], [5.542, 3.904, 23.354], [7.291, 6.569, 22.253], [0.788, 8.317, 16.098], [1.88, 0.841, 17.87], [9.101, 6.297, 17.974], [2.042, 2.432, 21.964], [10.489, 3.769, 19.551], [3.792, 2.757, 23.78], [3.791, 1.317, 22.255], [5.688, 5.153, 19.684], [7.292, 8.006, 23.781], [2.041, 5.158, 21.77], [2.042, 9.154, 23.354], [1.552, 5.899, 17.786], [5.38, 3.807, 18.232], [0.291, 6.568, 22.253], [5.542, 9.154, 23.355], [0.29, 1.318, 22.254], [2.041, 7.684, 21.962], [3.792, 10.448, 23.73], [3.811, 1.137, 20.152], [2.26, 3.477, 18.402], [2.337, 10.19, 19.651], [6.472, 8.156, 12.892], [7.291, 1.318, 22.255], [3.791, 6.569, 22.253], [5.324, 10.258, 19.615], [8.241, 8.974, 14.519], [6.693, 6.493, 15.846], [3.71, 0.378, 15.267], [10.191, 3.235, 13.733], [7.425, 7.562, 17.881], [5.691, 1.142, 17.86], [7.341, 6.426, 20.101], [2.515, 8.535, 14.28], [8.449, 4.63, 14.553], [3.952, 9.874, 18.037], [7.569, 6.484, 13.959], [4.803, 7.213, 11.597], [9.663, 10.368, 15.731], [6.085, 3.559, 15.008], [3.556, 7.523, 18.074], [3.621, 3.024, 16.069], [4.278, 2.222, 13.8]]}, "structure_after_r2SCAN": {"cell_angstrom": [10.5, 10.5, 29.0], "elements": "O Si Si O O O Si O O O O Si O Si Si O Si Si O O O Si Si O O O O O O O O O Si O O O Si Si O O O Si O O O O Si O Si O Si O O O O Si O O Si Si O O Si Si O O Si O Si O O O Hf O O Hf O O Hf O O O Hf Hf Hf O O Hf O O Hf O O Hf O O O Hf O O O O O O Hf Hf O O O O O O O O O O O Hf Hf O O O O O O Hf Hf O O Hf O O Hf Hf Hf O O O O Hf O Hf Hf Hf O O O Sr Lu O O Sr O O Lu Sr Sr O Sr O Sr", "tags": "11011110011110101111101110110111100101000000001100000110011111001001000012212211222112212211122211111112211121121222122111212212221122222111122111111111111111111", "positions_angstrom": [[1.521, 2.546, 9.58], [1.693, 8.245, 9.444], [0.545, 3.571, 8.818], [0.751, 1.885, 12.146], [10.313, 4.41, 9.931], [0.016, 2.779, 16.109], [7.075, 4.309, 11.619], [4.433, 6.752, 5.232], [5.133, 9.379, 5.728], [8.782, 8.224, 11.85], [4.851, 5.534, 9.473], [9.704, 5.591, 10.813], [1.185, 4.466, 14.103], [8.955, 9.348, 6.868], [7.297, 1.378, 11.304], [5.259, 4.156, 5.288], [10.272, 8.839, 11.563], [7.595, 8.958, 12.739], [2.267, 9.568, 10.133], [7.235, 2.755, 12.155], [6.025, 5.216, 12.38], [8.358, 6.497, 8.122], [3.415, 10.195, 11.088], [7.451, 0.069, 12.287], [2.387, 3.898, 11.775], [4.256, 7.725, 7.669], [8.904, 6.48, 9.659], [0.355, 5.754, 11.959], [6.817, 6.023, 8.045], [7.346, 9.787, 9.481], [0.484, 9.211, 12.904], [8.529, 5.029, 11.808], [5.857, -0.03, 9.434], [9.848, 2.943, 7.844], [9.446, 10.3, 8.082], [3.615, 9.544, 12.504], [4.066, 5.213, 5.666], [1.87, 2.403, 11.191], [5.896, 3.523, 7.698], [5.955, 1.586, 5.772], [10.474, 4.151, 5.555], [6.244, 3.152, 6.152], [1.408, 8.662, 7.905], [2.59, 8.597, 5.664], [10.284, 9.016, 5.943], [8.441, 7.936, 7.442], [7.278, 3.215, 15.18], [9.955, 10.071, 10.568], [6.064, 0.06, 6.386], [7.864, 3.404, 5.965], [1.165, 8.214, 6.372], [2.559, 4.74, 5.218], [1.379, 4.453, 7.721], [8.468, 1.499, 10.17], [3.187, 1.339, 11.204], [1.242, 4.994, 6.169], [0.971, 6.608, 6.201], [2.68, 6.887, 9.43], [1.712, 5.143, 12.697], [8.838, 10.533, 9.552], [5.946, 1.293, 10.395], [6.91, 4.131, 10.008], [9.262, 3.897, 6.63], [3.867, 6.323, 8.458], [4.712, 9.629, 10.176], [5.434, 0.229, 7.886], [4.122, 8.143, 6.071], [0.503, 7.806, 10.446], [6.134, 4.733, 8.759], [9.126, 5.378, 7.272], [7.634, 10.082, 6.229], [3.843, 5.244, 7.265], [3.052, 1.038, 16.899], [4.865, 7.421, 21.668], [4.863, 10.144, 21.474], [-0.177, 2.022, 17.949], [8.364, 7.42, 21.666], [6.616, 4.934, 23.429], [-0.364, 7.313, 17.582], [2.719, 6.346, 12.941], [8.367, 10.144, 21.475], [-0.386, 2.494, 23.479], [8.364, 3.642, 23.056], [8.364, 4.906, 19.377], [6.448, 2.202, 18.145], [3.113, 4.935, 23.429], [8.362, 2.17, 21.666], [1.619, 4.148, 16.086], [3.113, 7.743, 23.481], [6.614, 2.493, 23.485], [8.194, 10.147, 19.243], [8.663, 8.786, 17.766], [6.748, 3.612, 19.552], [8.366, 8.891, 23.058], [-0.385, 7.743, 23.481], [-0.385, 10.185, 23.432], [-0.386, 0.54, 19.72], [1.166, 4.682, 19.354], [3.128, 5.567, 15.942], [3.042, 5.528, 19.69], [5.011, 6.131, 17.853], [6.373, 8.978, 18.914], [8.336, 1.13, 17.835], [-0.387, 4.935, 23.429], [1.365, 3.641, 23.056], [4.866, 4.726, 16.189], [0.788, 8.256, 18.83], [7.969, 1.806, 14.851], [6.614, 10.184, 23.432], [7.204, 3.51, 16.803], [-0.412, 6.014, 19.838], [8.366, 4.894, 21.472], [3.257, 8.698, 19.949], [1.365, 10.143, 21.474], [4.865, 4.895, 21.473], [4.865, 2.17, 21.669], [6.595, 0.865, 19.809], [4.865, 3.641, 23.056], [6.614, 6.306, 21.956], [0.334, 8.052, 15.97], [1.126, 0.544, 17.579], [8.464, 6.023, 17.69], [1.365, 2.169, 21.667], [9.833, 3.5, 19.244], [3.114, 2.494, 23.482], [3.114, 1.054, 21.957], [5.024, 4.891, 19.396], [6.615, 7.742, 23.483], [1.363, 4.894, 21.473], [1.365, 8.89, 23.057], [0.941, 5.604, 17.54], [4.76, 3.559, 17.926], [-0.387, 6.305, 21.955], [4.865, 8.891, 23.058], [-0.387, 1.055, 21.956], [1.364, 7.421, 21.665], [3.114, 10.185, 23.433], [3.128, 0.91, 19.842], [1.66, 3.148, 18.147], [1.651, 9.93, 19.373], [6.338, 8.002, 12.524], [6.613, 1.055, 21.958], [3.114, 6.306, 21.955], [4.655, 10.015, 19.332], [7.968, 8.65, 14.291], [6.085, 6.331, 15.615], [3.046, 0.234, 15.196], [9.777, 2.958, 13.605], [6.787, 7.298, 17.649], [5.016, 0.925, 17.619], [6.687, 6.168, 19.791], [2.203, 8.51, 14.268], [8.049, 4.467, 14.464], [3.242, 9.676, 17.782], [7.224, 6.38, 13.905], [4.472, 7.078, 11.59], [9.322, 10.097, 15.542], [5.656, 3.365, 14.816], [2.901, 7.29, 17.836], [3.142, 2.9, 15.821], [3.988, 1.781, 13.71]]}, "run_times": ["melt and quench of 2 cells with the learned potential PET-MAD, 64 runs (161 atoms): 2,335 to 5,266 s each on 4 vCPUs (AMD EPYC, Intel Xeon).", "r²SCAN relaxation, 128 runs (161 atoms): 110 to 1,275 s each on 16 vCPUs (AMD EPYC, Intel Xeon).", "HSE06 single point, 4 runs (161 atoms): 382 to 676 s each on 16 vCPUs (AMD EPYC)."]}